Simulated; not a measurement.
{"formula": "CsBiO2", "space_group": "C2/c", "property": "electronic permittivity and Born charges", "method": {"name": "HSE06 perturbation theory, with the ions held, on the structure from r²SCAN", "program": "dft", "known_error": "In our tests of HSE06 on 19 crystals without moments, the electronic permittivity was typically 2% from the measured one, and at worst 35% too low."}, "notes": ["The indices and the reflectance, at normal incidence, hold well below the gap and above the vibrations, and the polarisability is by Clausius and Mossotti's relation. A single permittivity is a mean over directions, and the single index and the reflectance follow from the mean electronic permittivity. The principal indices are listed lowest first, and the birefringence is their spread.", "Tensors have x along a and y in the plane of a and b, and a Born tensor is that of the atom at its site's listed position, with a row for each direction of the field.", "The structure's stability wasn't tested in HSE06.", "The values leave out spin–orbit coupling."], "values": {"electronic_permittivity": 3.47, "refractive_index": 1.86, "principal_refractive_indices": [1.77, 1.773, 2.036], "birefringence": 0.267, "reflectance_below_the_gap": 0.091, "electronic_polarisability_Å3_per_formula_unit": 10.6, "electronic_permittivity_tensor": [[3.38, 0, -0.44], [0, 3.14, 0], [-0.44, 0, 3.9]], "born_charges_e": [{"site": "Cs", "mean": 1.38, "tensor": [[1.39, 0, 0.3], [0, 1.36, 0], [0.27, 0, 1.4]]}, {"site": "Bi", "mean": 2.88, "tensor": [[2.66, 0, -1.34], [0, 1.67, 0], [-1.28, 0, 4.32]]}, {"site": "O", "mean": -2.13, "tensor": [[-2.02, 0.84, 0.52], [0.35, -1.52, -0.07], [0.51, -0.69, -2.86]]}]}, "structure": {"cell": {"a": 8.308, "b": 9.403, "c": 5.976, "beta": 122.69}, "sites": [["Cs", "4e", 0, 0.1417, 0.25], ["Bi", "4e", 0, 0.5869, 0.25], ["O", "8f", 0.1752, 0.4469, 0.208]], "relaxed_in": "r²SCAN", "starting_structure": "a calculated one from the Materials Project"}, "ground_state": {"method": "r²SCAN", "program": "dft", "energy_above_hull_meV_per_atom": 0, "magnetic_order": "none"}, "notes_on_the_results": {"notes": ["The remaining notes are on the crystal's structure and ground state.", "Without spin–orbit coupling, a wide gap in r²SCAN of an oxide of Bi is typically within about 10% of the measured edge of absorption."]}, "run_times": {"this_property": ["HSE06 single point (8 atoms, 3×3×3 k-mesh): 12 s on 16 vCPUs (Intel Xeon).", "HSE06 DFPT permittivity and Born charges with their ground state (8 atoms, 3×3×3 k-mesh, further k-points of its own for the field's response): 77 s on 16 vCPUs (Intel Xeon).", "Together these used 24 vCPU-minutes."]}}